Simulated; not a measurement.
{"formula": "MnFeB", "space_group": "P-1", "property": "altermagnetism and spin splitting", "method": {"name": "r²SCAN", "program": "dft", "known_error": "Its classing of a given order agreed with a second analysis for all 137 antiferromagnets in our tests, so it is as sure as the calculated order and structure."}, "notes": ["These values belong to the calculated collinear order, which may well not be the real one, and another order would have others.", "In the calculated order, spins are opposed in all of the Mn–Mn pairs at 2.35 Å and in none of the Fe–Fe pairs at 2.44 Å. The real crystal's pattern can be another.", "The remaining notes are on the crystal's structure and ground state.", "The crystal's structure is within 0.1 Å of space group C2/m.", "r²SCAN puts the magnetic metals Cr, Fe and Co too low in energy beside many of their compounds, so one that has been made can seem unstable, most of all where that element is among its competing phases.", "r²SCAN can give a metal moments that are too large, or that the real one lacks, and can choose the wrong order."], "caution": "The crystal's structure or ground state is in some doubt; see the notes after the results.", "values": {"is_altermagnet": false, "largest_spin_moment_within_a_sphere_μB": 2.55}, "structure": {"cell": {"a": 4.201, "b": 4.202, "c": 4.217, "alpha": 105.68, "beta": 118.25, "gamma": 104.37}, "sites": [["Mn", "2i", 0.1569, 0.4845, 0.3318], ["Fe", "2i", 0.3253, 0.1658, 0.8471], ["B", "2i", 0.2809, 0.994, 0.2807]], "relaxed_in": "r²SCAN", "starting_structure": "a calculated one from the Materials Project"}, "ground_state": {"method": "r²SCAN", "program": "dft", "energy_above_hull_meV_per_atom": 88, "magnetic_order": "antiferromagnetic"}, "notes_on_the_results": {"notes": ["It isn't an altermagnet, since a translation takes one spin's atoms to the other's, which makes the two spins' bands the same at every k-point. None of the orders that were searched is one.", "The remaining notes are on the crystal's structure and ground state.", "The crystal's relaxation began in space group Fmmm with 6 atoms in the primitive cell, and didn't keep that symmetry.", "Against the structure on which the magnetic orders were first compared, the lowest one's relaxation strains the crystal by up to 1.8% and shifts atoms by up to 0.15 Å."]}}